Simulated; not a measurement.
{"formula": "RbCr3Se3", "space_group": "P6_3/m", "property": "refractive index and optical absorption", "method": {"name": "r²SCAN by independent particles, moved to HSE06's gap, without excitons, local fields, phonons or spin–orbit coupling", "program": "dft", "known_error": "We have no test on magnets, and in our tests on 54 other crystals with direct gaps over 1.2 eV, it missed the refractive index measured below the gap by 3% on average."}, "notes": ["In a magnet one shift for all transitions is crude, and those within an ion's own shell, which colour many such crystals, are missing.", "HSE06 can open a false gap in a magnetic chalcogenide, pnictide or intermetallic compound of V, Cr, Fe, Co or Ni that is really a metal, or make a real gap far too wide: in one of our tests three times the measured one.", "The onsets share the error of HSE06's gap. In our tests on 44 magnetic insulators of 3d metals, HSE06 missed the measured gap, mostly an edge of absorption, by 0.7 eV on average, and was usually too wide.", "The remaining notes are on the crystal's structure and ground state.", "r²SCAN can choose the wrong magnetic order, or give one to a crystal that really has none."], "caution": "The crystal's structure or ground state is in some doubt; see the notes after the results.", "structure": {"cell": {"a": 9.325, "c": 4.532}, "sites": [["Rb", "2c", "1/3", "2/3", 0.25], ["Cr", "6h", 0.033, 0.2005, 0.25], ["Se", "6h", 0.338, 0.2817, 0.25]], "relaxed_in": "r²SCAN", "starting_structure": "a guess, made by putting other elements into another crystal's structure, and relaxing or resizing it with learned potentials"}, "values": {"refractive_index_at_long_wavelengths": 2.69, "electronic_permittivity": 7.22, "refractive_index_at_589_nm": 2.46, "refractive_index_at_589_nm_by_polarisation": {"across c": 2.69, "along c": 2.2}, "birefringence_at_long_wavelengths": 0.419, "birefringence_at_589_nm": 0.485, "abbe_number": null, "onset_of_direct_absorption_at_1_per_μm_eV": 1.67, "onset_above_band_gap_eV": 0.01, "onset_of_direct_absorption_at_10_per_μm_eV": 1.81, "direct_absorption_at_589_nm_per_μm": 15, "efficiency_of_an_ideal_solar_cell_0.5_μm_thick_by_direct_absorption_percent": 29.3}, "ground_state": {"method": "r²SCAN", "program": "dft", "energy_above_hull_meV_per_atom": 0, "magnetic_order": "antiferromagnetic"}, "notes_on_the_results": {"notes": ["Every transition is moved up by 0.79 eV, which makes the least direct gap 1.67 eV, as in HSE06. That is also its band gap, to within 0.02 eV.", "The transition across r²SCAN's least direct gap, at M, is weak: its Kane energy 2|p|²/m is 0.13 eV, as a mean over polarisations (0.19 across c and 0.00 along c). The first transition at that point whose mean Kane energy is 1 eV or more lies 2.52 eV higher.", "Some polarisation reaches 1 per μm at 1.67 eV, and at 1.76 eV all of them do, a spread of 0.09 eV. By axis, it is first reached at 1.67 eV across c and 1.76 eV along c.", "Up to 9 eV, the mean ε₂, smoothed by 0.1 eV, has 5 peaks, of which the lowest in energy and the most prominent are 5.9 at 1.9 eV, 8.1 at 3.0 eV, 8.2 at 5.2 eV and 5.6 at 7.4 eV.", "Light of 589 nm lies above the direct gap, so the index there is the real part of a complex one, which we haven't tested and which can change fast with the wavelength. The mean index doesn't rise from 656 nm to 486, where it is 3.28 and 3.04, so it has no Abbe number.", "Sunlight (AM1.5G) offers 23.6 mA/cm² above the band gap of 1.66 eV, of which a film 500 nm thick on a mirror, with no reflection at its front, absorbs 23.3. With only the radiative loss of a perfect absorber with that gap, a film's efficiency would be 29.3%.", "The remaining notes are on the crystal's structure and ground state.", "Without a U, the gap in r²SCAN of a compound with moments on an open d shell can be several times too narrow."]}, "run_times": {"this_property": ["HSE06 single point with band energies (14 atoms, 45 k-points, bands at 1 k-point, spin-polarised): 78 s on 16 vCPUs (Intel Xeon).", "r²SCAN single point with independent-particle optics (14 atoms, 128 k-points, 192 bands, k·p interpolation between the k-points, spin-polarised): 8.2 min on 4 vCPUs (Intel Xeon).", "r²SCAN single point with independent-particle optics (14 atoms, 128 k-points, 1 k-point for the optics, 52 empty bands, spin-polarised): 35 s on 16 vCPUs (AMD EPYC).", "Together these used 63 vCPU-minutes."]}}